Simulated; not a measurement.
{"formula": "K2VBr5", "space_group": "C2", "property": "band gap", "method": {"name": "HSE06, without phonons or spin–orbit coupling", "program": "dft", "known_error": "In our tests on 44 magnetic insulators of 3d metals, HSE06 missed the measured gap, mostly an edge of absorption, by 0.7 eV on average, and was usually too wide."}, "notes": ["Whether the gap is direct is judged in the zone of the magnetic cell, which is twice as large as the crystal's primitive cell and folds its bands.", "Excitations within a partly filled d shell can absorb light far below this gap.", "The remaining notes are on the crystal's structure and ground state.", "r²SCAN+U+rVV10 can choose the wrong magnetic order, or give one to a crystal that really has none."], "values": {"band_gap_eV": 3.13, "gap_type": "indirect", "least_direct_gap_eV": 3.17, "sizes_of_the_largest_moments_within_atomic_spheres_μB": {"V": 1.81}}, "structure": {"cell": {"a": 13.434, "b": 6.688, "c": 7.529, "beta": 122.8}, "sites": [["K", "4c", 0.2285, 0, 0.7453], ["V", "2a", 0, -0.0088, 0], ["Br", "2a", 0, 0.3509, 0], ["Br", "4c", 0.014, 0.8065, 0.2866], ["Br", "4c", 0.2304, -0.0062, 0.1992]], "relaxed_in": "r²SCAN+U+rVV10 (U = 1 eV on V)", "starting_structure": "a calculated one from the Alexandria database"}, "ground_state": {"method": "r²SCAN+U+rVV10", "program": "dft", "energy_above_hull_meV_per_atom": 64, "band_gap_eV": 1.86, "magnetic_order": "antiferromagnetic"}, "run_times": {"this_property": ["HSE06 single point with band energies (16 atoms, 15 k-points, bands at 6 k-points, spin-polarised): 67 s on 16 vCPUs (Intel Xeon)."]}}